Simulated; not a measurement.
{"material": "amorphous SiO₂/largely crystalline HfO₂ with an oxide layer of 50% La and 50% Na", "family": "dipole layers between amorphous silica and largely crystalline hafnia", "design": {"dopant": "Na", "codopant": "La", "share": 50}, "added_cations_1e14_per_cm2": {"La": 3.63, "Na": 3.63}, "method": "Learned potentials made this structure. NEP89 quenched the two films, and PET-MAD relaxed them, and then, with every mass set to 25 u, melted the middle of the stack at 5000 K, held it at 3200 K for 4.5 ps, cooled it to 1400 K in 9 ps and then to 100 K, and relaxed it. r²SCAN at 500 eV (PAW, Γ point, dipole correction) then relaxed it for up to 12 steps, towards 0.12 eV/Å. Atoms tagged 0 stayed where the potentials put them, and those tagged 2 moved as one body. The undoped stacks' and crystalline oxides' values were calculated beforehand in the DFT code, with the same PAW files. A threshold shift is the vacuum step of a blank, which is the same stack with a layer of HfO₂, less this stack's.", "check_against_measurements": "This method missed its check: for six elements, differences between mean shifts were 0.32 V off, where 0.25 was allowed and predicting no change gives 0.44. That supports a large change's direction, and not its size. The other quantities are unchecked. No measured shift was compared for Na.", "limits": "There is no silicon channel, gate metal or fixed charge, and the layer was put at the interface by hand. The potentials have no explicit long-range electrostatics. PET-MAD's energies favour large dipoles more than r²SCAN's do, so it probably exaggerates differences between layers. The slab's free faces can set its gap. The melt's height is fixed by an assumed volume for each oxide, which the added thickness mostly repeats.", "note": "This is one small glass. Its step scatters from glass to glass by 0.6 to 1.2 V, depending on the layer, so only the mean of many is a prediction. A state's shares are as the DFT code divides it among the atoms, and another division would give other shares.", "zero_of_the_shifts": "The blank only adds HfO₂ to HfO₂, which should shift nothing, yet its vacuum step lies 0.26 ± 0.05 V from that of the stack with no layer, for an unknown cause. So the zero of these shifts is unsure by about that much, and those from the blank were mostly more negative than the measured ones.", "threshold_shift_of_all_cells_V": {"mean": -1.167, "standard_error": 0.083, "cells": 125, "mean_from_the_stack_with_no_layer": -0.897}, "r2SCAN": {"vacuum_step_hafnia_less_silica_eV": -0.843, "slab_gap_eV": 4.343, "highest_filled_state_shares": {"Si": 0.0, "O": 0.94, "Hf": 0.03, "La": 0.02, "Na": 0.01}, "lowest_empty_state_shares": {"Si": 0.0, "O": 0.39, "Hf": 0.6, "La": 0.0, "Na": 0.0}, "threshold_shift_V": -1.074, "largest_force_left_eV_per_angstrom": 0.107, "dopants": {"La": {"effective_coordination_number": 5.31, "oxygen_bond_angstrom": 2.409, "share_of_its_oxygens_on_Si": 0.48, "share_of_its_oxygens_on_Hf": 0.57}, "Na": {"effective_coordination_number": 4.42, "oxygen_bond_angstrom": 2.368, "share_of_its_oxygens_on_Si": 0.38, "share_of_its_oxygens_on_Hf": 0.62}}, "Si_O_Si_bridges": 44, "oxygens_on_one_Si": 8, "O_O_bonds": 0}, "structure_from_the_learned_potentials": {"cell_angstrom": [10.5, 10.5, 28.0], "elements": "Si Si O O Si O Si O O O O O Si O O O Si O O O O Si O O Si O O O O O Si O O O O O O Si O O Si O O O Si O O O O O O Si O Si O O O Si O Si Si O Si Si Si Si Si O Si O Si O O O O Hf O Hf O O Hf O O Hf Hf Hf O Hf Hf O Hf O O O O O O O O Hf Hf O O O Hf Hf O Hf O O O O O Hf O O Hf Hf O O O Hf O O O O O Hf O O O Hf Hf O O O O Hf Hf Hf O O O O O O O La La Na O Na Na La O O Na O O La", "tags": "1110110010101001010011110011100110001110111001110010000001111010000001102221222211111211211112222121222122122211211222111121112111222122112121211111111111111111", "positions_angstrom": [[5.491, 7.23, 13.763], [9.942, 5.39, 10.57], [9.806, 6.88, 9.827], [8.092, 8.083, 7.502], [0.178, 2.785, 8.812], [6.116, 5.875, 13.195], [3.524, 4.917, 7.527], [3.116, 3.634, 6.583], [2.325, 9.39, 10.432], [4.098, 6.416, 5.036], [4.114, 3.347, 11.224], [0.769, 2.7, 5.606], [9.941, 8.861, 12.569], [2.774, 8.664, 6.005], [2.64, 6.227, 7.168], [7.659, 1.467, 9.436], [5.498, 5.743, 5.668], [0.1, 4.147, 9.705], [1.29, 6.825, 5.08], [4.812, 10.078, 5.6], [4.903, 8.953, 10.104], [4.231, 4.848, 10.471], [0.146, 5.403, 11.998], [3.788, 0.843, 10.433], [6.309, 0.128, 5.794], [5.06, 5.32, 7.174], [3.194, 10.355, 12.897], [3.627, 5.922, 11.437], [3.392, 4.633, 9.096], [6.863, 2.955, 7.237], [2.055, 2.389, 6.562], [5.251, 2.239, 9.012], [1.125, 8.656, 12.639], [10.346, 6.828, 7.421], [1.585, 2.335, 8.121], [8.13, 5.674, 8.515], [9.85, 9.577, 11.043], [7.423, 0.976, 10.968], [6.102, 1.74, 11.517], [6.619, 6.899, 5.612], [10.133, 0.677, 11.044], [10.355, 1.446, 9.664], [6.929, 7.306, 10.349], [3.594, 10.123, 8.035], [2.75, 7.057, 5.774], [8.316, 5.056, 10.962], [5.817, 4.966, 10.026], [7.155, 9.892, 10.995], [6.418, 1.572, 5.034], [9.166, 7.465, 5.18], [8.805, 1.377, 11.733], [3.431, 10.082, 6.428], [10.021, 4.987, 5.669], [7.791, 7.989, 5.894], [2.642, 0.963, 6.064], [6.151, 4.342, 5.06], [6.517, 0.387, 7.379], [2.003, 9.906, 11.964], [9.072, 7.573, 12.9], [3.666, 9.911, 9.658], [4.817, 2.055, 10.552], [9.66, 3.036, 7.59], [7.212, 5.746, 9.929], [9.029, 7.041, 8.341], [10.364, 6.546, 5.81], [6.956, 3.012, 5.604], [6.589, 1.735, 8.264], [8.534, 3.008, 5.207], [9.867, 3.431, 6.015], [1.013, 0.796, 11.929], [6.19, 8.589, 11.046], [7.341, 9.453, 5.341], [6.06, 7.39, 22.959], [8.452, 9.139, 20.952], [3.252, 0.389, 22.907], [1.466, 4.26, 15.95], [5.731, 2.14, 21.148], [9.869, 0.386, 21.438], [6.06, 0.39, 22.96], [3.203, 9.141, 20.95], [0.589, 7.151, 17.229], [9.956, 1.918, 17.228], [9.384, 6.041, 16.944], [3.32, 2.121, 18.657], [8.57, 3.002, 15.904], [7.204, 9.139, 22.537], [8.237, 1.258, 15.205], [8.837, 2.128, 18.87], [4.618, 7.39, 21.433], [1.769, 8.904, 16.942], [2.965, 9.089, 18.798], [1.431, 5.33, 17.772], [3.91, 7.465, 14.034], [5.731, 5.639, 21.147], [3.202, 2.141, 20.95], [0.81, 0.386, 22.963], [3.202, 5.643, 20.951], [2.183, 2.867, 17.229], [8.5, 3.891, 22.912], [8.586, 5.515, 18.649], [1.956, 5.637, 22.538], [6.06, 3.891, 22.961], [0.481, 9.138, 21.15], [4.351, 9.051, 17.315], [7.205, 5.639, 22.538], [1.955, 2.137, 22.538], [7.316, 4.076, 14.877], [7.205, 2.139, 22.538], [0.81, 3.888, 22.966], [3.251, 3.89, 22.906], [4.16, 5.87, 17.104], [4.416, 7.404, 19.261], [8.452, 2.141, 20.953], [5.562, 7.286, 17.318], [1.818, 7.434, 18.976], [3.252, 7.39, 22.909], [9.868, 7.387, 21.438], [4.619, 3.891, 21.434], [4.445, 0.27, 19.3], [9.696, 3.922, 19.391], [7.423, 0.674, 18.504], [3.11, 5.753, 18.816], [0.48, 5.638, 21.151], [5.648, 10.472, 15.584], [4.822, 1.98, 17.382], [9.465, 7.414, 19.194], [0.48, 2.138, 21.153], [5.686, 0.208, 17.578], [4.072, 3.947, 19.291], [1.551, 0.626, 15.366], [0.812, 7.387, 22.962], [1.957, 9.136, 22.537], [9.868, 3.887, 21.439], [9.684, 9.276, 17.041], [8.501, 7.39, 22.912], [8.501, 0.388, 22.91], [6.968, 8.84, 17.643], [8.583, 9.265, 18.765], [4.62, 0.391, 21.435], [0.687, 0.284, 17.052], [5.73, 9.14, 21.147], [9.82, 0.313, 19.334], [8.452, 5.642, 20.953], [7.818, 3.515, 17.747], [1.183, 6.359, 15.448], [2.015, 0.432, 18.569], [9.554, 9.944, 13.663], [7.801, 9.566, 15.103], [2.104, 6.186, 13.172], [5.148, 4.061, 14.147], [5.925, 8.41, 12.646], [5.661, 4.066, 17.528], [10.337, 1.425, 14.018], [3.403, 9.641, 15.102], [6.744, 6.038, 18.264], [10.243, 3.716, 15.021], [2.66, 2.217, 13.047], [6.183, 7.527, 15.258], [2.668, 4.161, 14.378], [8.458, 5.468, 13.529]]}, "structure_after_r2SCAN": {"cell_angstrom": [10.5, 10.5, 28.0], "elements": "Si Si O O Si O Si O O O O O Si O O O Si O O O O Si O O Si O O O O O Si O O O O O O Si O O Si O O O Si O O O O O O Si O Si O O O Si O Si Si O Si Si Si Si Si O Si O Si O O O O Hf O Hf O O Hf O O Hf Hf Hf O Hf Hf O Hf O O O O O O O O Hf Hf O O O Hf Hf O Hf O O O O O Hf O O Hf Hf O O O Hf O O O O O Hf O O O Hf Hf O O O O Hf Hf Hf O O O O O O O La La Na O Na Na La O O Na O O La", "tags": "1110110010101001010011110011100110001110111001110010000001111010000001102221222211111211211112222121222122122211211222111121112111222122112121211111111111111111", "positions_angstrom": [[5.525, 7.057, 13.608], [9.911, 5.375, 10.557], [9.801, 6.874, 9.825], [8.092, 8.083, 7.502], [0.178, 2.781, 8.814], [6.123, 5.724, 12.979], [3.524, 4.917, 7.527], [3.116, 3.634, 6.583], [2.28, 9.317, 10.273], [4.098, 6.416, 5.036], [4.11, 3.328, 11.193], [0.769, 2.7, 5.606], [9.897, 8.75, 12.418], [2.774, 8.664, 6.005], [2.64, 6.227, 7.168], [7.657, 1.459, 9.432], [5.498, 5.743, 5.668], [0.112, 4.149, 9.699], [1.29, 6.825, 5.08], [4.812, 10.078, 5.6], [4.892, 8.914, 10.052], [4.254, 4.812, 10.432], [0.085, 5.39, 11.999], [3.78, 0.799, 10.439], [6.309, 0.128, 5.794], [5.06, 5.32, 7.174], [3.178, 10.073, 12.733], [3.666, 5.941, 11.342], [3.379, 4.593, 9.077], [6.863, 2.955, 7.237], [2.055, 2.389, 6.562], [5.235, 2.2, 9.0], [1.059, 8.442, 12.415], [10.346, 6.828, 7.421], [1.585, 2.335, 8.121], [8.13, 5.674, 8.515], [9.789, 9.514, 10.916], [7.41, 0.951, 10.957], [6.091, 1.718, 11.505], [6.619, 6.899, 5.612], [10.114, 0.602, 10.984], [10.343, 1.442, 9.649], [6.918, 7.288, 10.284], [3.594, 10.123, 8.035], [2.75, 7.057, 5.774], [8.303, 5.021, 10.93], [5.825, 4.911, 9.956], [7.122, 9.871, 10.987], [6.418, 1.572, 5.034], [9.166, 7.465, 5.18], [8.809, 1.31, 11.714], [3.431, 10.082, 6.428], [10.021, 4.987, 5.669], [7.791, 7.989, 5.894], [2.642, 0.963, 6.064], [6.151, 4.342, 5.06], [6.517, 0.387, 7.379], [1.943, 9.725, 11.823], [8.891, 7.57, 12.781], [3.66, 9.882, 9.637], [4.8, 2.022, 10.544], [9.66, 3.036, 7.59], [7.201, 5.722, 9.914], [9.029, 7.041, 8.341], [10.364, 6.546, 5.81], [6.956, 3.012, 5.604], [6.589, 1.735, 8.264], [8.534, 3.008, 5.207], [9.867, 3.431, 6.015], [1.011, 0.644, 11.846], [6.175, 8.552, 10.99], [7.341, 9.453, 5.341], [6.158, 7.213, 22.683], [8.551, 8.962, 20.676], [3.351, 0.212, 22.63], [1.351, 4.105, 15.774], [5.829, 1.963, 20.872], [9.968, 0.209, 21.161], [6.158, 0.213, 22.683], [3.301, 8.964, 20.674], [0.612, 7.031, 17.047], [9.966, 1.73, 16.894], [9.417, 5.847, 16.682], [3.388, 1.974, 18.388], [8.479, 2.816, 15.683], [7.302, 8.962, 22.26], [8.118, 1.125, 14.908], [8.94, 1.95, 18.605], [4.716, 7.213, 21.156], [1.813, 8.755, 16.705], [3.038, 8.932, 18.556], [1.469, 5.208, 17.552], [3.962, 7.243, 13.985], [5.829, 5.462, 20.871], [3.3, 1.964, 20.674], [0.909, 0.209, 22.686], [3.3, 5.466, 20.674], [2.164, 2.746, 17.065], [8.599, 3.713, 22.635], [8.652, 5.311, 18.397], [2.054, 5.46, 22.261], [6.158, 3.714, 22.685], [0.579, 8.961, 20.873], [4.425, 8.867, 17.09], [7.303, 5.462, 22.261], [2.054, 1.96, 22.261], [7.204, 4.021, 14.854], [7.303, 1.961, 22.262], [0.908, 3.71, 22.689], [3.349, 3.712, 22.629], [4.239, 5.696, 16.834], [4.505, 7.216, 18.999], [8.55, 1.964, 20.677], [5.642, 7.099, 17.106], [1.91, 7.279, 18.74], [3.35, 7.213, 22.632], [9.966, 7.21, 21.161], [4.717, 3.713, 21.157], [4.533, 0.105, 19.039], [9.816, 3.734, 19.11], [7.514, 0.493, 18.238], [3.192, 5.575, 18.544], [0.578, 5.46, 20.874], [5.672, 10.261, 15.351], [4.861, 1.798, 17.092], [9.581, 7.233, 18.897], [0.578, 1.961, 20.876], [5.757, 0.033, 17.341], [4.167, 3.78, 19.014], [1.644, 0.548, 15.15], [0.91, 7.21, 22.686], [2.055, 8.959, 22.26], [9.966, 3.71, 21.162], [9.74, 9.099, 16.773], [8.599, 7.213, 22.636], [8.6, 0.211, 22.634], [7.027, 8.671, 17.409], [8.656, 9.1, 18.492], [4.718, 0.214, 21.158], [0.755, 0.128, 16.809], [5.829, 8.963, 20.87], [9.925, 0.133, 19.045], [8.55, 5.464, 20.676], [7.848, 3.325, 17.579], [1.132, 6.2, 15.24], [2.102, 0.273, 18.309], [9.684, 9.834, 13.558], [7.823, 9.391, 14.844], [2.115, 6.04, 13.062], [5.046, 4.065, 14.146], [5.894, 8.322, 12.578], [5.732, 3.9, 17.231], [10.316, 1.346, 13.884], [3.47, 9.462, 14.918], [6.818, 5.86, 18.048], [10.12, 3.587, 14.78], [2.653, 1.905, 13.202], [6.32, 7.298, 15.06], [2.589, 3.994, 14.257], [8.448, 5.424, 13.571]]}, "run_times": ["melt and quench of 2 cells with the learned potential PET-MAD, 64 runs (160 atoms): 2,275 to 6,032 s each on 4 vCPUs (AMD EPYC, Intel Xeon).", "r²SCAN relaxation, 125 runs (160 atoms): 146 to 963 s each on 16 vCPUs (AMD EPYC, Intel Xeon).", "HSE06 single point, 4 runs (160 atoms): 442 to 851 s each on 16 vCPUs (AMD EPYC, Intel Xeon)."]}